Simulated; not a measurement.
{"formula": "CuTiF6", "space_group": "P-1", "property": "effective masses", "method": {"name": "r²SCAN without spin–orbit coupling or phonons, as the bare bands' conductivity masses, averaged over each edge's carriers at 300 K", "program": "The DFT code and BoltzTraP2 26.3.1"}, "notes": ["A carrier's mass is the harmonic mean over directions.", "The distance to the next band is the least at one k-point, among the states within 0.1 eV of the edge.", "The moments are held in their order, which a real crystal may have lost at 300 K. Another order, even of nearly the same energy, can halve or double a heavy mass.", "Values are capped at 50 mₑ. A heavier mass is only rough, and the interpolation's noise can make it far too light.", "The remaining notes are on the crystal's structure and ground state.", "r²SCAN can choose the wrong magnetic order, or give one to a crystal that really has none."], "caution": "Some of these results are doubtful; see the notes after them.", "structure": {"cell": {"a": 4.99, "b": 5.098, "c": 5.292, "alpha": 62.46, "beta": 89.75, "gamma": 61.78}, "sites": [["Cu", "1a", 0, 0, 0], ["Ti", "1f", 0.5, 0, 0.5], ["F", "2i", 0.1446, 0.1122, 0.2496], ["F", "2i", 0.2476, 0.1194, 0.7429], ["F", "2i", 0.3985, 0.4529, 0.2724]], "relaxed_in": "r²SCAN", "starting_structure": "a calculated one from the Open Quantum Materials Database"}, "values": {"electron_mass_mₑ": 14, "electron_masses_by_direction_mₑ": {"along a": 5.9, "along c": 26, "normal to the ac plane": "over 50"}, "electron_density_of_states_mass_mₑ": 15, "effective_density_of_conduction_states_at_300_K_per_cm3": 1.5e+21, "distance_to_the_next_conduction_band_of_its_spin_eV": 1.47, "hole_mass_mₑ": 15, "hole_masses_by_direction_mₑ": {"at 22° from [1−10]": 7.9, "at 8° from a": 16, "at 3° from the normal to the ab plane": "over 50"}, "hole_density_of_states_mass_mₑ": 10, "effective_density_of_valence_states_at_300_K_per_cm3": 8.3e+20, "distance_to_the_next_valence_band_of_its_spin_eV": 0.81}, "ground_state": {"method": "r²SCAN", "program": "dft", "energy_above_hull_meV_per_atom": 0, "magnetic_order": "antiferromagnetic"}, "notes_on_the_results": {"notes": ["Electrons: 5.86 mₑ along a, 25.6 along c and 1200 normal to the ac plane, with a harmonic mean of 14.3. Their density-of-states mass, with all bands and valleys, is 15.5 mₑ. At the edge's own wavevector, the next band of its spin lies 1.61 eV higher. Among the states within 0.1 eV of the edge, that vertical distance falls to about 1.47 eV.", "Holes: 7.91 mₑ at 22° from [1−10], 15.8 at 8° from a and 170 at 3° from the normal to the ab plane, with a harmonic mean of 15.4. Their density-of-states mass, with all bands and valleys, is 10.3 mₑ. At the edge's own wavevector, the next band of its spin lies 0.83 eV lower. Among the states within 0.1 eV of the edge, that vertical distance falls to about 0.81 eV.", "The gap of these bands, 1.13 eV, is well under HSE06's, 4.52, but HSE06 can overstate the gaps of such compounds, so either may be the nearer.", "The magnetic cell is twice as large as the crystal's primitive cell. That folds the bands, so the next band can be the same one, brought from another wavevector.", "The remaining notes are on the crystal's structure and ground state.", "The crystal's relaxation began in space group R-3 with 8 atoms in the primitive cell, and didn't keep that symmetry.", "Learned potentials relaxed some other structures of this formula and put them higher, and DFT didn't calculate them, so one may still be lower.", "Without a U, the gap in r²SCAN of a compound with moments on an open d shell can be several times too narrow."], "on_the_method": {"known_error": "We have no test on magnets or on bands as narrow as its electrons' and holes', whose masses depend strongly on the functional, and whose real carriers often hop as small polarons."}}, "run_times": {"this_property": ["r²SCAN single point with band energies, 4 runs (16 atoms, 210 k-points, spin-polarised): from 30 s (bands at 146 k-points) to 43 s (bands at 320 k-points) on 16 vCPUs (AMD EPYC), summing to 2.6 min.", "BoltzTraP2, band interpolation and Boltzmann transport (16 atoms, 4 bands, 241 irreducible k-points): 5 s on 4 vCPUs (AMD EPYC).", "Together these used 42 vCPU-minutes."]}}